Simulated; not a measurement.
{"step": "Rh(C2H5)Cl2* + H* → RhCl2* + C2H6*", "face": "RhAl(110)", "about": "Part of a network of reactions for the thermal atomic layer deposition of RhAl on itself. The slab was cut from the crystal at rev-vdW-DF2's lattice (a = 2.990 Å), and is 6.4 Å thick, with its lowest 50% of atoms held and Al and Rh outermost. In rev-vdW-DF2 it had the lowest surface energy of 8 endings of 5 low-index faces that aren't polar, each in its smallest cell, at chemical potentials midway between those of the film's equilibria with its two neighbouring solids. In rev-vdW-DF2's tests of this slab with Cl, CO and an adatom, a finer k-mesh than the energies' moved an energy of adsorption by up to 0.04 eV (2.3%), a wider cell (where the site was the same) by 0.009 eV (0.5%), and more held layers by 0.06 eV (3.7%), where the percentages are of those energies' mean size.", "method": "Plane-wave PAW DFT in our DFT code. rev-vdW-DF2 made the structures and vibrations, from starts that learned potentials proposed, and r²SCAN+rVV10, optB88-vdW and RPBE are single points on those structures. optB88-vdW is close kin to rev-vdW-DF2, so their agreement shows little, and RPBE has no dispersion, so it binds large fragments too weakly. A star marks what is adsorbed. Each fragment is alone in its cell on a clean face, where a film that grows is crowded and rough. Energies are electronic, with no zero-point energy unless they say so. The slab is Al32Rh32, with its lowest 32 atoms held, in a cell of 1.01 nm² by 25 Å, with a dipole correction. Its k-mesh is 2×2 shifted for structures and 3×3 for energies, which are extrapolated from a Gaussian smearing of 0.2 eV. Each energy had a search for lower electronic states. rev-vdW-DF2's also tested for a magnet, and the other methods have spin only where it found one. Wavenumbers are with the slab held still, so by the reduced mass the stretch of a bond to one of its atoms is too low, by up to about half where that atom is much the lighter. Reactants and products are each at their lowest found, and apart, from runs that aren't among those timed here. Atoms count as bonded within 1.22 times the sum of their covalent radii plus 0.1 Å, and hollows of different stacking aren't told apart.", "search": "The learned potential PET-MAD began 18 scans and 40 guesses with the bonds half made, and refined the lowest, which it also tried at 24 other places. Another learned potential climbed from 32 copies of the lowest tops. DFT tried 3 of the lowest paths, and a lower one may exist. Moves between sites and conformers are taken to be faster than the step. One calculator jumped between all these structures, which is the likely cause of any warning on its trajectory's energy.", "known_errors": ["Against 15 barriers of small molecules on Ru, Rh, Ir and NiAl, derived from measurements (three are those of functionals that match molecular beams, one of them RPBE), the mean absolute error was 0.41 eV (46% of the mean size) in rev-vdW-DF2, 0.50 (55%) in r²SCAN+rVV10, 0.35 (39%) in optB88-vdW and 0.16 (18%) in RPBE. On average rev-vdW-DF2 put the 7 from the gas 0.56 eV (77%) too low, the 5 splittings on the surface 0.29 eV (31%) too low and the 3 recombinations 0.28 eV (22%) too high. In rev-vdW-DF2, 29 differences between them of over 0.2 eV (0.87 on average) were 58% off, and 86% had the right sign. So rev-vdW-DF2 missed our pass mark (0.2 eV and 25%, with differences under 50% off and 85% right in sign). RPBE met it. Trends between faces are barely tested. No measured case had a halogen, a precursor or a large ligand, or was on Mo or a silicide.", "In all 26 whole reactions that were checked against tabulated enthalpies (of metal halides, carbonyls and RuO₄), all four methods put the way from the gaseous precursor to the film too far uphill, by a mean 1.6 to 1.9 eV a molecule (47% to 57% of the mean size). Their spread doesn't show this error, and how it's shared among the steps is unknown.", "A random 162 steps were searched again on PET-MAD alone, about three times as hard and from another seed. In rev-vdW-DF2 its top was over 0.1 eV lower (about 14% of a typical barrier) in 24, and that much higher in 11. Only 10 of the lower ones were converged saddles that lead to the products, and those were at most 0.5 eV lower.", "As a test of the program alone, VASP made r²SCAN+rVV10 single points on the same structures for 1099 steps of smaller fragments without spin. Its barriers differed from our DFT code's by a mean 0.004 eV (0.6% of their mean size), and by at most 0.03."], "outcome": "The top is a saddle that was converged on DFT's forces, with a negative curvature along its mode. DFT relaxations from its two sides gave the structures before and after it. Those could stop at 0.05 eV/Å, so either may be a shelf and no true minimum.", "top_above_the_reactants_eV": {"rev-vdW-DF2": 0.83, "r²SCAN+rVV10": 0.84, "optB88-vdW": 0.83, "RPBE": 0.81, "range": "0.03 eV, 4% of their mean size (0.01 eV without RPBE)"}, "reaction_energy_eV": {"rev-vdW-DF2": -0.38, "r²SCAN+rVV10": -0.34, "optB88-vdW": -0.47, "RPBE": -0.61, "range": "0.27 eV, 60% of their mean size (0.13 eV without RPBE)", "signs": "agree"}, "rates": {"about": "By transition-state theory, at kT/h over the highest in free energy of the top and the two sides, with no tunnelling, diffusion or count of equivalent paths. Where two fragments meet, a constant is per site, and is to be multiplied by both coverages. The adsorbate's atoms vibrate harmonically on a rigid slab, with imaginary modes and those under 50 cm⁻¹ raised to that, which understates the entropy of what is loosely bound.", "°C": [200, 300, 400], "forward": {"rev-vdW-DF2_zero_point_change_to_the_top_eV": -0.02, "rev-vdW-DF2_prefactor_over_the_top_at_300_°C_per_s": "3.2e+13", "log10_rate_constant_per_s": {"rev-vdW-DF2": [4.8, 6.4, 7.5], "r²SCAN+rVV10": [4.7, 6.3, 7.4], "optB88-vdW": [4.8, 6.3, 7.5], "RPBE": [5.0, 6.5, 7.6], "range": [0.3, 0.2, 0.2], "range_without_RPBE": [0.1, 0.1, 0.1]}}, "backward": {"rev-vdW-DF2_zero_point_change_to_the_top_eV": -0.12, "rev-vdW-DF2_prefactor_over_the_top_at_300_°C_per_s": "1.1e+12", "log10_rate_constant_per_s": {"rev-vdW-DF2": [0.4, 2.5, 3.9], "r²SCAN+rVV10": [0.7, 2.7, 4.1], "optB88-vdW": [-0.6, 1.7, 3.2], "RPBE": [-1.9, 0.6, 2.3], "range": [2.6, 2.1, 1.8], "range_without_RPBE": [1.3, 1.0, 0.9]}}}, "in_rev-vdW-DF2": {"apart": {"Rh(C2H5)Cl2*": "Rh to 2 Al and 2 Rh; Cl to 1 Rh (×2)", "H*": "H to 1 Al and 2 Rh", "RhCl2*": "Rh to 2 Al and 2 Rh; Cl to 1 Rh (×2)", "C2H6*": "no bond to the slab"}, "along_the_path": {"before": {"eV_against_the_top_on_the_structures_mesh": -0.34, "parting_Rh1–C2_Å": 2.1, "forming_C2–H11_Å": 2.52, "bonded": "Rh to 2 Al and 2 Rh; Cl to 1 Al and 1 Rh (×2); H to 1 Rh"}, "top": {"eV_against_the_top_on_the_structures_mesh": 0.0, "parting_Rh1–C2_Å": 2.21, "forming_C2–H11_Å": 1.6, "bonded": "Rh to 2 Al and 2 Rh; Cl to 1 Al and 1 Rh (×2)"}, "after": {"eV_against_the_top_on_the_structures_mesh": -0.93, "parting_Rh1–C2_Å": 3.53, "forming_C2–H11_Å": 1.11, "bonded": "Rh to 2 Al and 2 Rh; Cl to 1 Al and 1 Rh (×2)"}}, "at_the_top": {"bonds_to_the_slab_Å": {"Rh1–Al(s)": [2.44, 2.52], "Rh1–Rh(s)": [2.97, 2.99], "Cl9–Al(s)": [2.54], "Cl9–Rh(s)": [2.6], "Cl10–Rh(s)": [2.56], "Cl10–Al(s)": [2.74]}, "own_bonds_Å": {"Rh1–C2": 2.21, "C2–C5": 1.52, "Rh1–Cl9": 2.48, "Rh1–Cl10": 2.44, "Rh1–H11": 1.61}, "bader_charge_e": -1.31, "bader_charges_e": {"Rh1": -0.28, "C2": -0.11, "C5": 0.03, "Cl9": -0.55, "Cl10": -0.5}, "work_function_eV": {"clean": 5.05, "with_it": 4.58}, "d_band_centre_of_the_bonded_atoms_when_clean_eV": -1.61, "largest_move_of_a_slab_atom_Å": 0.14, "wavenumbers_cm-1": "850i 24 57 61 71 76 112 118 126 169 177 186 214 228 249 408 473 733 935 985 988 1176 1234 1352 1409 1433 1437 1844 2899 2962 2979 3011 3031", "structure_Å": "Rh1 0.00 0.00 1.86; C2 0.69 -1.31 3.50; H3 0.14 -2.26 3.51; H4 1.77 -1.51 3.53; C5 0.27 -0.40 4.64; H6 0.81 0.56 4.64; H7 -0.81 -0.19 4.64; H8 0.50 -0.90 5.60; Cl9 2.17 1.19 2.09; Cl10 -2.28 -0.82 2.16; H11 0.82 -1.38 1.91; Al(s) 0.85 1.40 -0.06; Al(s) -0.80 -1.17 -0.12; Rh(s) -1.70 1.38 -0.18; Rh(s) 1.80 -1.19 -0.18; Rh(s) 3.50 1.25 -0.14; Rh(s) -3.43 -1.04 -0.12"}}, "run_times": ["a search for a fragment's poses with the learned potential PET-MAD (74 atoms): 603 s on 16 vCPUs (Intel Xeon).", "a search for a step's saddles with the learned potential PET-MAD (75 atoms): 785 s on 16 vCPUs (Intel Xeon).", "rev-vdW-DF2 search for a saddle and its ends in our DFT code, with the learned potential PET-MAD choosing the steps, 2 runs (75 atoms): 420 to 1,414 s each on 16 vCPUs (AMD EPYC).", "rev-vdW-DF2 relaxation of a slab in our DFT code (64 atoms): 21 s on 16 vCPUs (AMD EPYC).", "rev-vdW-DF2 single point on a slab in our DFT code, with a search for lower electronic states, 3 runs (64 to 75 atoms): 12 to 232 s each on 16 vCPUs (AMD EPYC).", "r²SCAN+rVV10 single point on a slab in our DFT code, with a search for lower electronic states, 2 runs (64 to 75 atoms): 72 to 161 s each on 16 vCPUs (AMD EPYC, Intel Xeon).", "optB88-vdW single point on a slab in our DFT code, with a search for lower electronic states, 2 runs (64 to 75 atoms): 21 to 104 s each on 16 vCPUs (AMD EPYC, Intel Xeon).", "RPBE single point on a slab in our DFT code, with a search for lower electronic states, 2 runs (64 to 75 atoms): 18 to 28 s each on 16 vCPUs (AMD EPYC).", "searches for saddles and their ends with a learned potential, and not DFT (75 atoms): 26 s on one shared H100.", "rev-vdW-DF2 force constants of an adsorbate by finite differences in our DFT code, 2 runs (75 atoms): 681 to 1,075 s each on 16 vCPUs (Intel Xeon)."]}